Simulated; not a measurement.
{"formula": "Ta2NiSe6", "space_group": "C2/m", "property": "plasma frequency and Fermi velocity", "method": {"name": "r²SCAN+rVV10", "program": "The DFT code and BoltzTraP2 26.3.1", "known_error": "In our tests on 28 metals, its plasma frequencies missed the measured ones by 13% in the median and were mostly too high, most of all in the magnets Fe and FeSn, at 1.7 and 2.6 times the measured."}, "notes": ["BoltzTraP2 interpolated the bands from 760 irreducible k-points. The sums over the Fermi surface are at 300 K, without spin–orbit coupling. The plasma frequency is Drude's, unscreened. All electrons are taken to have one mean free path λ, which isn't calculated. Correlations that make electrons heavier are left out."], "structure": {"cell": {"a": 12.641, "b": 3.394, "c": 10.414, "beta": 118.27}, "sites": [["Ni", "2a", 0, 0, 0], ["Ta", "4i", 0.3218, 0, 0.7128], ["Se", "4i", 0.0037, 0, 0.2255], ["Se", "4i", 0.2077, 0, 0.1184], ["Se", "4i", 0.3411, 0, 0.4621]], "relaxed_in": "r²SCAN+rVV10", "starting_structure": "a calculated one from the Alexandria database"}, "values": {"plasma_frequency_eV": 1.9, "rms_fermi_velocity_1e5_m_per_s": 4.04, "resistivity_times_mean_free_path_1e-16_ohm_m2": 60.6, "lowest_plasma_frequency_eV": 0.33, "highest_plasma_frequency_eV": 3.13, "resistivity_times_mean_free_path_along_best_axis_1e-16_ohm_m2": 23.3, "resistivity_times_mean_free_path_along_worst_axis_1e-16_ohm_m2": null}, "ground_state": {"method": "r²SCAN+rVV10", "program": "dft", "energy_above_hull_meV_per_atom": 10, "magnetic_order": "none"}, "notes_on_the_results": {"notes": ["The plasma frequency is 3.13 eV along b, 0.97 at 7° from the normal to the ab plane and 0.33 at 7° from a, with a root mean square of 1.90. On their own k-mesh, these sums have 0.18 states per eV and atom at the Fermi level.", "The resistivity times λ is 23.3 × 10⁻¹⁶ Ω m² along b, 171 at 7° from the normal to the ab plane and 1200 at 7° from a, with a harmonic mean of 60.6. A product of over 999 isn't given as a value, since it is only rough, and the k-mesh's noise can make it far too low."]}, "run_times": {"this_property": ["r²SCAN+rVV10 single point with band energies, 5 runs (9 atoms, 240 k-points): from 10 s (bands at 111 k-points) to 20 s (bands at 760 k-points) on 16 vCPUs (AMD EPYC), summing to 85 s.", "BoltzTraP2, band interpolation and Boltzmann transport, 3 runs (9 atoms, 4 bands): from 2 s (111 irreducible k-points) to 4 s (760 irreducible k-points) on 4 vCPUs (AMD EPYC), summing to 8 s.", "Together these used 23 vCPU-minutes."]}}